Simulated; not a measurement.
{"formula": "Yb2Ru2O7", "space_group": "Fd-3m", "property": "a calculation that gave no result", "of": {"calculation": "harmonic phonons", "settings": {"functional": "r2SCAN", "listed": true}}, "method": {"name": "harmonic phonons, for the crystal as relaxed in r²SCAN", "program": "dft"}, "notes": ["The remaining notes are on the crystal's structure and ground state.", "r²SCAN binds trivalent Yb too weakly, by about 0.6 eV for each Yb atom beyond its usual error, and divalent YbCl₂ by 0.4, in our tests against measurement. It also puts Yb's filled 4f levels too high, which narrows the gap of a compound of divalent Yb or closes it.", "The magnetic orders were compared without spin–orbit coupling, which is strong on Ru, and can change which is lowest.", "r²SCAN can give a metal moments that are too large, or that the real one lacks, and can choose the wrong order."], "caution": "Some of these results are doubtful; see the notes after them.", "structure": {"origin_choice": 2, "cell": {"a": 10.084}, "sites": [["Yb", "16c", 0, 0, 0], ["Ru", "16d", 0.5, 0.5, 0.5], ["O", "8a", 0.125, 0.125, 0.125], ["O", "48f", 0.4139, 0.125, 0.125]], "relaxed_in": "r²SCAN", "starting_structure": "a calculated one from the Materials Project"}, "ground_state": {"method": "r²SCAN", "program": "dft", "energy_above_hull_meV_per_atom": 0, "magnetic_order": "antiferromagnetic", "kind_of_order_is_decided_in_this_method": false}, "notes_on_the_results": {"notes": ["The spectrum isn't settled, since in the runs for the forces the crystal didn't keep the energy or the gap with which it relaxed.", "The remaining notes are on the crystal's structure and ground state.", "The magnetic order is undecided, since the lowest states are too close to rank with confidence.", "The magnetic order is in doubt, since the runs that ranked the orders may have filled the orbitals differently.", "In its magnetic order, a distortion shifts atoms by up to 0.02 Å, which is averaged out in the structure that is given.", "With an open 4f shell on Yb, the crystal may really have a gap: in our tests r²SCAN left none in NaYbS₂, to which HSE06 gave 2.2 eV."]}, "run_times": {"this_calculation": ["r²SCAN single point (22 atoms, 6×6×6 k-mesh, spin-polarised): 7.7 min on 16 vCPUs (AMD EPYC)."]}}